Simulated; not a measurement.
{"material": "amorphous Hf₀.₇Ga₀.₃O₁.₁₃N₀.₄₈ on GaN", "family": "amorphous insulators on GaN and silicon carbide", "design": {"channel": "GaN", "host": "Hf", "guest": "Ga", "share": 0.3, "nitrogen": 0.3}, "what": "one cell of amorphous Hf₀.₇Ga₀.₃O₁.₁₃N₀.₄₈", "formula": "Ga12Hf29N20O46", "method": "Quenched from the melt with the learned potential PET-MAD, which also gave the vibrations, and relaxed with its cell in r²SCAN (our DFT code). The gap with vibrations is from one snapshot, so its difference from the gap at rest is noisy. A gap is at Γ. It passes over one filled level for every 20 anions, and up to as many empty ones that are spread over fewer than ten atoms. The optical permittivity is from r²SCAN in VASP.", "check_against_measurements": {"summary": "Barriers for holes were compared with 18 photoemission values from three groups, mostly of simple oxides on GaN. A change of insulator within one group's values was 0.63 eV off, against 1.03 eV for predicting no change, but among the metal oxides alone it was hardly better than predicting no change. Barriers for electrons failed the same check (1.6 eV off, no better than no change), and oxynitrides, the interface's own dipole and the other properties are unchecked.", "properties": {"barrier for holes": {"bar": "missed, with an error in a change of 0.63 eV, where 0.5 was allowed and predicting no change gives 1.03", "least_change_taken_as_resolved": "0.65 eV"}}, "failed": {"barrier for electrons": "an error in a change of 1.63 eV, against a bar of 0.50 and 1.60 for predicting no change"}}, "known_limit": "Against 12 measured cases on GaN and SiC, ten of this method's conduction edges were within about 0.8 eV, as often high as low. MgO's was about 3 eV too low, and that of an oxide of Al and Ti 1.5 eV too high. So a change in the barrier for electrons between insulators was no better than predicting none.", "caveats": ["By our own rule, a cell is partly crystallised if its cations' strongest Bragg peak is over half a perfect crystal's. Glassy ones have 0.15 to 0.4 of it, and some lie between.", "The hybrid's gaps of these glasses can miss those of real films by about 2 eV either way. Silica's is 9.9 eV against a measured 8.9 (Afanas'ev and Stesmans, 2000), and MgO's barriers on GaN are 2.3 eV for holes and 0.1 for electrons, against a measured 1.2 and 2.8 (Supardan and colleagues, 2019)."], "quench_ps": 14.4, "partly_crystallised": false, "density_g_cm3": 8.544, "optical_permittivity_zz": 4.701, "gap_ev": {"r2scan": 3.36, "hse06": 4.242, "dielectric_dependent_pbe0": 4.67, "dielectric_dependent_pbe0_with_vibrations": 4.435}, "cations": {"Ga": {"anions_around": 4.083, "median_bond_angstrom": 1.913}, "Hf": {"anions_around": 6.276, "median_bond_angstrom": 2.137}}, "largest_force_left_ev_angstrom": 0.037, "structure_from_learned_potential": {"lattice_angstrom": [[11.109, 0.0, 0.0], [0.0, 11.109, 0.0], [0.0, 0.0, 11.109]], "sites_fractional": [["O", 0.3274, 0.4418, 0.1151], ["Hf", 0.4447, 0.5923, 0.1261], ["O", 0.9773, 0.1093, 0.1501], ["N", 0.1418, 0.0896, 0.3993], ["N", 0.6117, 0.8573, 0.9104], ["O", 0.9021, 0.1429, 0.4996], ["Ga", 0.9455, 0.5166, 0.3794], ["Hf", 0.3842, 0.8163, 0.5417], ["Hf", 0.1872, 0.7796, 0.9821], ["Ga", 0.0263, 0.9436, 0.7561], ["Ga", 0.8881, 0.9639, 0.1427], ["Ga", 0.277, 0.0184, 0.7753], ["Hf", 0.7009, 0.4156, 0.2919], ["N", 0.0812, 0.3596, 0.5172], ["O", 0.0603, 0.647, 0.0445], ["O", 0.3054, 0.9621, 0.6205], ["Hf", 0.6106, 0.8632, 0.0953], ["O", 0.8039, 0.1133, 0.7128], ["O", 0.5738, 0.2594, 0.6739], ["Hf", 0.8095, 0.2746, 0.7909], ["O", 0.1172, 0.3097, 0.1947], ["O", 0.4903, 0.2664, 0.0363], ["Hf", 0.3455, 0.0375, 0.027], ["Ga", 0.1465, 0.6503, 0.43], ["O", 0.8955, 0.3556, 0.3413], ["O", 0.6422, 0.5927, 0.7303], ["N", 0.0827, 0.8074, 0.842], ["O", 0.7423, 0.0117, 0.073], ["N", 0.3186, 0.9012, 0.9018], ["Hf", 0.4543, 0.7598, 0.8827], ["Hf", 0.5141, 0.0375, 0.3212], ["Hf", 0.6306, 0.4427, 0.626], ["O", 0.4785, 0.6924, 0.2919], ["Hf", 0.4972, 0.2718, 0.8486], ["O", 0.1902, 0.1381, 0.0193], ["N", 0.309, 0.6652, 0.4628], ["N", 0.1169, 0.0856, 0.7707], ["N", 0.528, 0.6065, 0.9687], ["Hf", 0.7884, 0.9992, 0.5543], ["O", 0.8319, 0.7303, 0.7176], ["O", 0.2633, 0.6548, 0.1617], ["N", 0.7738, 0.8082, 0.4938], ["Hf", 0.6714, 0.7318, 0.3565], ["Hf", 0.0083, 0.4684, 0.6497], ["O", 0.4367, 0.7944, 0.0954], ["O", 0.6265, 0.9013, 0.2836], ["Hf", 0.6397, 0.1772, 0.0893], ["N", 0.9238, 0.2883, 0.9518], ["Ga", 0.6649, 0.5505, 0.8972], ["O", 0.0072, 0.2897, 0.7369], ["O", 0.3832, 0.3967, 0.8287], ["Ga", 0.9464, 0.4692, 0.9444], ["O", 0.5626, 0.207, 0.2554], ["O", 0.6626, 0.3895, 0.8353], ["Hf", 0.0946, 0.2342, 0.8943], ["N", 0.8236, 0.3954, 0.64], ["O", 0.1439, 0.4128, 0.9458], ["O", 0.962, 0.4682, 0.1208], ["O", 0.4346, 0.1641, 0.4407], ["N", 0.2581, 0.2096, 0.6012], ["N", 0.7472, 0.3086, 0.1474], ["Hf", 0.9192, 0.7362, 0.8767], ["N", 0.0026, 0.6151, 0.5205], ["N", 0.9811, 0.9171, 0.5866], ["O", 0.1954, 0.4834, 0.6903], ["O", 0.9038, 0.9338, 0.3031], ["O", 0.621, 0.5862, 0.4866], ["Hf", 0.3143, 0.8064, 0.2613], ["Hf", 0.0771, 0.1884, 0.5865], ["Hf", 0.8703, 0.6473, 0.134], ["Hf", 0.0406, 0.9381, 0.4109], ["N", 0.8047, 0.5808, 0.3041], ["O", 0.3338, 0.1471, 0.2077], ["Ga", 0.8367, 0.2968, 0.4931], ["Hf", 0.2685, 0.378, 0.553], ["O", 0.3885, 0.1233, 0.8586], ["Ga", 0.2967, 0.0794, 0.4883], ["O", 0.4653, 0.7624, 0.7021], ["Ga", 0.9144, 0.7523, 0.5711], ["O", 0.9106, 0.8168, 0.0671], ["N", 0.8143, 0.5872, 0.9701], ["O", 0.0929, 0.5493, 0.3032], ["Ga", 0.5734, 0.2104, 0.5145], ["Hf", 0.4498, 0.544, 0.4135], ["O", 0.4486, 0.4505, 0.5729], ["Hf", 0.4126, 0.3191, 0.2224], ["O", 0.8816, 0.9269, 0.8532], ["N", 0.5303, 0.4692, 0.2475], ["O", 0.6473, 0.0664, 0.4613], ["O", 0.2289, 0.9204, 0.1347], ["O", 0.5503, 0.8011, 0.4929], ["O", 0.5092, 0.0238, 0.1186], ["O", 0.2889, 0.6474, 0.908], ["Hf", 0.6524, 0.7524, 0.641], ["O", 0.9898, 0.5592, 0.8108], ["O", 0.1407, 0.8025, 0.3494], ["O", 0.6665, 0.1643, 0.9], ["Hf", 0.1516, 0.5033, 0.1346], ["Hf", 0.9238, 0.2895, 0.1519], ["Ga", 0.2559, 0.4967, 0.8439], ["N", 0.3709, 0.9331, 0.3843], ["N", 0.6704, 0.3365, 0.4576], ["O", 0.6714, 0.9323, 0.6821], ["Hf", 0.7189, 0.9925, 0.8482], ["O", 0.3322, 0.3985, 0.3726], ["O", 0.7043, 0.7263, 0.1646], ["Hf", 0.155, 0.1391, 0.2137]]}, "structure_after_r2scan": {"lattice_angstrom": [[11.251, -0.059, -0.035], [-0.059, 10.962, -0.221], [-0.035, -0.221, 11.082]], "sites_fractional": [["O", 0.3321, 0.4298, 0.1159], ["Hf", 0.442, 0.5897, 0.1351], ["O", 0.9752, 0.1058, 0.1408], ["N", 0.139, 0.084, 0.3931], ["N", 0.592, 0.8751, 0.9107], ["O", 0.8987, 0.1417, 0.4996], ["Ga", 0.9383, 0.5211, 0.379], ["Hf", 0.3848, 0.8181, 0.537], ["Hf", 0.1767, 0.7907, 0.977], ["Ga", 0.0202, 0.9446, 0.7532], ["Ga", 0.8848, 0.9582, 0.1332], ["Ga", 0.2711, 0.0171, 0.7716], ["Hf", 0.6986, 0.407, 0.2889], ["N", 0.0877, 0.3584, 0.5185], ["O", 0.0808, 0.646, 0.057], ["O", 0.2982, 0.9603, 0.6155], ["Hf", 0.5975, 0.8405, 0.0924], ["O", 0.8052, 0.1128, 0.7168], ["O", 0.5746, 0.2616, 0.6736], ["Hf", 0.8111, 0.2774, 0.7931], ["O", 0.1173, 0.3013, 0.1922], ["O", 0.4801, 0.2366, 0.0308], ["Hf", 0.3624, 0.0695, 0.0145], ["Ga", 0.1485, 0.6456, 0.4344], ["O", 0.8924, 0.3546, 0.3425], ["O", 0.6296, 0.6007, 0.7456], ["N", 0.0812, 0.8048, 0.8305], ["O", 0.7416, 0.0052, 0.066], ["N", 0.3165, 0.9099, 0.9042], ["Hf", 0.4434, 0.7686, 0.8754], ["Hf", 0.5127, 0.0348, 0.3153], ["Hf", 0.633, 0.4469, 0.6332], ["O", 0.5037, 0.6826, 0.2898], ["Hf", 0.5029, 0.2755, 0.8465], ["O", 0.1947, 0.1389, 0.0112], ["N", 0.3105, 0.6598, 0.4683], ["N", 0.1151, 0.0858, 0.7672], ["N", 0.5461, 0.6442, 0.9959], ["Hf", 0.7811, 0.0002, 0.5555], ["O", 0.8269, 0.72, 0.7113], ["O", 0.2726, 0.6377, 0.1977], ["N", 0.7729, 0.8108, 0.4933], ["Hf", 0.6789, 0.7362, 0.3482], ["Hf", 0.0124, 0.468, 0.6512], ["O", 0.4153, 0.7955, 0.1106], ["O", 0.6238, 0.9002, 0.2787], ["Hf", 0.6406, 0.1648, 0.0878], ["N", 0.9255, 0.2887, 0.9507], ["Ga", 0.6649, 0.562, 0.9093], ["O", 0.0081, 0.2909, 0.735], ["O", 0.4002, 0.4121, 0.8412], ["Ga", 0.947, 0.4684, 0.9468], ["O", 0.5649, 0.2063, 0.2535], ["O", 0.6644, 0.3962, 0.8428], ["Hf", 0.0939, 0.2356, 0.8927], ["N", 0.8249, 0.397, 0.6448], ["O", 0.1533, 0.4101, 0.9457], ["O", 0.9677, 0.4674, 0.1197], ["O", 0.4298, 0.1735, 0.4307], ["N", 0.2588, 0.2092, 0.5992], ["N", 0.7499, 0.3011, 0.1431], ["Hf", 0.9178, 0.7331, 0.8683], ["N", 0.0007, 0.6134, 0.5223], ["N", 0.9746, 0.9199, 0.5851], ["O", 0.201, 0.4842, 0.696], ["O", 0.9023, 0.9265, 0.2923], ["O", 0.6295, 0.5878, 0.5034], ["Hf", 0.2923, 0.8178, 0.2519], ["Hf", 0.0785, 0.1877, 0.5836], ["Hf", 0.8871, 0.6527, 0.1362], ["Hf", 0.0306, 0.9373, 0.4088], ["N", 0.8017, 0.5798, 0.2975], ["O", 0.3316, 0.141, 0.2011], ["Ga", 0.8326, 0.2963, 0.4941], ["Hf", 0.2715, 0.3791, 0.5532], ["O", 0.3877, 0.1307, 0.8394], ["Ga", 0.2952, 0.0782, 0.4811], ["O", 0.4617, 0.7665, 0.698], ["Ga", 0.9112, 0.7528, 0.5692], ["O", 0.9357, 0.8173, 0.054], ["N", 0.8218, 0.591, 0.9722], ["O", 0.0866, 0.546, 0.3063], ["Ga", 0.5688, 0.2144, 0.5106], ["Hf", 0.4568, 0.5483, 0.4197], ["O", 0.454, 0.4489, 0.5731], ["Hf", 0.4099, 0.3148, 0.2326], ["O", 0.8768, 0.9223, 0.8497], ["N", 0.5301, 0.4608, 0.2497], ["O", 0.6397, 0.0653, 0.4639], ["O", 0.1981, 0.9229, 0.1403], ["O", 0.548, 0.7954, 0.4879], ["O", 0.5092, 0.015, 0.1188], ["O", 0.2919, 0.6517, 0.9192], ["Hf", 0.6475, 0.7471, 0.6354], ["O", 0.9959, 0.5572, 0.8168], ["O", 0.134, 0.799, 0.3592], ["O", 0.6669, 0.1687, 0.8993], ["Hf", 0.1581, 0.4955, 0.1424], ["Hf", 0.9264, 0.2878, 0.1536], ["Ga", 0.2618, 0.4967, 0.8499], ["N", 0.3693, 0.9342, 0.3808], ["N", 0.6707, 0.3372, 0.4585], ["O", 0.6694, 0.9296, 0.6824], ["Hf", 0.7164, 0.9922, 0.8502], ["O", 0.3316, 0.4049, 0.3744], ["O", 0.7366, 0.7496, 0.162], ["Hf", 0.1526, 0.1227, 0.2037]]}, "run_times": ["r²SCAN and HSE06 on the channel's crystal in our DFT code (4 atoms): 11 s on 16 vCPUs (Intel Xeon).", "melt, quench and vibrations of the glass with PET-MAD, 6 runs (107 atoms): 1,888 to 2,049 s each on 4 vCPUs (AMD EPYC).", "r²SCAN relaxation of the glass in our DFT code, 6 runs (107 atoms): 468 to 764 s each on 16 vCPUs (Intel Xeon).", "levels of the glass in our DFT code, once with HSE06 and twice with dielectric-dependent PBE0, 6 runs (107 atoms): 777 to 1,648 s each on 16 vCPUs (Intel Xeon).", "melt and quench of the insulator on the channel with PET-MAD, 10 runs (288 atoms): 1,226 to 1,923 s each on 16 vCPUs (AMD EPYC, Intel Xeon).", "r²SCAN relaxation of the stack in our DFT code, 10 runs (378 atoms): 568 to 1,302 s each on 16 vCPUs (Intel Xeon)."]}